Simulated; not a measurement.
{"formula": "BaRh(PO4)2", "space_group": "C2/m", "property": "magnetic moments under pressure", "method": {"name": "r²SCAN, from cells of slightly less and more volume with the shape and atoms relaxed, at 0 K", "program": "dft", "known_error": "In our tests of r²SCAN on three strongly magnetic metals, the net moment's fall with pressure was within 12% of the measured one in two of them, but three times too small in YFe₂, and in 29 crystals whose d ln m/d ln V was 1 or more, another meta-GGA found no magnetic order in half, and typically differed by a factor of two in the rest."}, "notes": ["The remaining notes are on the crystal's structure and ground state.", "Without a U, r²SCAN can turn an insulating oxide or halide with moments into a metal.", "r²SCAN can give a metal moments that are too large, or that the real one lacks, and can choose the wrong order."], "caution": "The crystal's structure or ground state is in some doubt; see the notes after the results.", "structure": {"cell": {"a": 8.052, "b": 5.207, "c": 7.771, "beta": 95.46}, "sites": [["Ba", "2a", 0, 0, 0], ["Rh", "2c", 0, 0, 0.5], ["P", "4i", 0.3729, 0, 0.699], ["O", "4i", 0.2424, 0, 0.5419], ["O", "4i", 0.3135, 0, 0.8779], ["O", "8j", 0.0149, 0.258, 0.3136]], "relaxed_in": "r²SCAN", "starting_structure": "a calculated one from the Alexandria database"}, "values": {"log_moment_slope_with_log_volume": 0.06, "hydrostatic_bulk_modulus_GPa": 63.5}, "ground_state": {"method": "r²SCAN", "program": "dft", "energy_above_hull_meV_per_atom": 18, "magnetic_order": "ferromagnetic", "kind_of_order_is_decided_in_this_method": false}, "notes_on_the_results": {"notes": ["With 2% less and more volume (steps of 0.02 in ln V), and the shape and atoms relaxed, in the same magnetic order, the pressure changes by +1.30 and −1.23 GPa, which is a bulk modulus of 63.5 GPa. Each 1% of volume changes a by 0.52%, b by 0.05% and c by 0.39%, and the angles too.", "The integral of the spin density's size, which is 0.09 μB per atom, changes by −0.11% when squeezed and by +0.12% when stretched, so d ln m/d ln V is 0.06. The net moment doesn't change.", "The remaining notes are on the crystal's structure and ground state.", "The magnetic order is undecided, since the lowest states are too close to rank with confidence.", "The ground state's Fermi level lies about 0.5 eV below a gap of about 1.5 eV, with 1 hole between them for every 12 atoms.", "The ground state leaves out spin–orbit coupling, which is strong on Rh, and can change or remove the moments, and with them the order and any gap."]}, "run_times": {"this_property": ["r²SCAN relaxation in a fixed cell, 7 runs (12 atoms, 576 k-points, spin-polarised): from 42 s (4 steps) to 65 s (6 steps) on 16 vCPUs (AMD EPYC), summing to 6.4 min."]}}